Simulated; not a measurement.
{"formula": "AcMg3P3", "space_group": "R-3", "property": "Bader charges", "method": {"name": "r²SCAN+rVV10, with Bader's analysis of the density", "program": "our DFT code", "known_error": "In our tests on over 100 crystals, our DFT code's and VASP's mean charges of an element differed by 0.01 e in the median, and by about 0.3 e at most, in perchlorates, where our DFT code's match a calculation with all the electrons."}, "notes": ["A Bader charge is not an oxidation state: in a salt it's usually smaller, and in an alloy it also counts how the atoms share the space.", "Our own script averages the atoms' charges, and gives any maximum of the density on a bond between two like atoms of a non-metal or metalloid to those atoms.", "The values leave out spin–orbit coupling.", "The remaining notes are on the crystal's structure and ground state.", "The gap in r²SCAN+rVV10 is typically 20 to 30% too narrow, by our tests."], "values": {"mean_charges_e": {"Ac": 1.89, "Mg": 1.61, "P": -2.24}, "mean_basin_volumes_Å3": {"Ac": 25.7, "Mg": 6.8, "P": 42.4}}, "structure": {"cell": {"a": 7.454, "c": 21.722}, "sites": [["Ac", "6c", 0, 0, 0.1668], ["Mg", "18f", 0.0074, 0.3165, 0.6227], ["P", "18f", 0.0042, 0.3518, 0.4105]], "relaxed_in": "r²SCAN+rVV10", "starting_structure": "a calculated one from the Alexandria database"}, "ground_state": {"method": "r²SCAN+rVV10", "program": "our DFT code", "energy_above_hull_meV_per_atom": 39, "magnetic_order": "none"}, "run_times": {"this_property": ["Our DFT code, r²SCAN+rVV10 single point with Bader charges (14 atoms, 100 k-points): 41 s on 4 vCPUs (Intel Xeon)."]}}